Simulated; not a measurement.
{"material": "amorphous Si₆₈Al₁₉Zr₁₃ oxide", "family": "optical oxide films and glasses", "design": {"base": "Si", "second": "Al", "second_percent": 19, "third": "Zr", "third_percent": 13, "fourth": null, "fourth_percent": 0}, "nominal_atomic_percent": {"Al": 6.54, "O": 65.58, "Si": 23.41, "Zr": 4.48}, "method": "One cell of this glass, which learned potentials quenched from the melt and DFT then relaxed. One cell's values scatter about the glass's. Springs kept the hot anions from pairing. So fast a quench leaves more disorder than a real glass has, and the composition may really crystallise or unmix. VASP then calculated the cells in r²SCAN+rVV10 at one k-point, without spin. A cell counts as relaxed if no force is over 0.15 eV/Å. A learned potential proposes how the ions follow a strain or a field, and directions in which it slides are pinned. That can leave one cell's modulus a fifth too high. The moduli are Voigt's averages, an upper bound. Neighbours are counted within 1.32 times the cation's usual distance to its three nearest anions, and their means are over the cations. The mean bond length averages each kind of bond's median. The formation energy is from the elements' crystals and molecules, whose runs had their own cutoff and k-meshes, with no correction. The electrons' responses are plain r²SCAN's. The spectrum is of independent electrons on a finer mesh, with the empty bands raised by HSE06's shift. Tauc's line is fitted where α is 30,000 to 200,000 per cm, and no gap is given where it ends well below the cells' lowest transitions. The index is at 633 nm, from ε∞ in a finite field, with that spectrum's dispersion.", "check_against_measurements": {"summary": "Against measurements on dense films and bulk glasses of oxides and oxynitrides, this method's mean error, and its root-mean-square error in a change, were: density 1% low and 5% (45 cases); Young's modulus 18% low and 21% (29 cases); index 1% high and 3% (34 cases); dielectric constant κ 3% low and 37% (76 cases); Tauc gap 13% low and 23% (31 cases, and 1 with no value). Over amorphous materials of all sorts, they were 1% high and 2% for 50 bond lengths, and 1% high and 13% for 53 coordination numbers. No formation energy or thermal conductivity was compared.", "properties": {"density": {"bar": "met", "least_change_taken_as_resolved": "12%"}, "Young's modulus": {"bar": "missed, with an error in a change of 21% (23% among films), against a bar of 11% and 64% for predicting no change", "least_change_taken_as_resolved": "26%"}, "refractive index": {"bar": "missed, with an error in a change of 4.1% among films, against a bar of 3.5% and 19% for predicting no change", "least_change_taken_as_resolved": "7%"}, "dielectric constant κ": {"bar": "missed, with an error in a change of 37% (45% among films), against a bar of 15% and 90% for predicting no change", "least_change_taken_as_resolved": "57%"}, "Tauc gap": {"bar": "missed, with an error in a change of 23%, against a bar of 9% and 39% for predicting no change", "least_change_taken_as_resolved": "26%"}, "mean bond length": {"bar": "missed, with an error in a change of 2.7% among films, against a bar of 2% and 22% for predicting no change", "least_change_taken_as_resolved": "4%"}, "mean coordination number": {"bar": "missed, with an error in a change of 13% (15% among films), against a bar of 10% and 69% for predicting no change", "least_change_taken_as_resolved": "17%"}}}, "atoms_in_the_cell": {"Al": 6, "O": 65, "Si": 23, "Zr": 5}, "density_g_per_cm3": 2.487, "youngs_modulus_gpa": 56.066, "mean_coordination": 4.176, "mean_bond_length_angstrom": 1.712, "formation_energy_ev_per_atom": -3.058, "static_dielectric_constant": 4.869, "refractive_index": 1.533, "tauc_gap_ev": 6.355, "bulk_modulus_gpa": 35.261, "shear_modulus_gpa": 22.699, "electronic_dielectric_constant": 2.315, "hse06_gap_between_levels_at_gamma_ev": 6.268, "failures": [], "structure_from_the_learned_potential": {"cubic_cell_side_angstrom": 11.572, "positions_angstrom": {"Al": [[4.234, 8.415, 0.893], [5.841, 1.598, 10.001], [3.596, 8.266, 3.523], [11.477, 7.041, 0.191], [11.555, 7.093, 9.002], [1.109, 0.244, 6.41]], "O": [[11.002, 8.3, 5.007], [3.313, 3.481, 6.664], [8.251, 0.27, 2.429], [9.845, 0.812, 8.775], [4.49, 9.858, 11.546], [2.085, 1.36, 5.579], [0.601, 5.826, 1.133], [6.375, 0.899, 4.102], [0.996, 10.198, 5.968], [4.579, 6.167, 7.518], [9.169, 5.235, 8.522], [5.723, 10.81, 2.062], [7.122, 9.888, 3.906], [5.777, 4.734, 0.075], [2.031, 6.033, 6.157], [1.093, 10.487, 0.06], [10.802, 4.051, 10.249], [0.671, 10.129, 3.355], [6.879, 2.111, 6.709], [6.606, 3.42, 4.404], [4.124, 6.892, 0.116], [0.801, 5.511, 8.62], [5.213, 2.526, 2.205], [10.652, 10.147, 9.983], [3.712, 4.937, 9.95], [7.112, 2.761, 10.383], [0.762, 8.056, 10.31], [1.325, 1.353, 2.239], [10.815, 1.491, 3.789], [1.861, 3.377, 9.322], [8.672, 0.081, 10.963], [11.469, 3.68, 2.5], [8.827, 0.115, 4.925], [2.408, 4.18, 2.431], [4.467, 1.095, 6.677], [9.494, 6.397, 6.177], [8.829, 8.902, 6.322], [11.248, 3.002, 7.989], [9.043, 2.718, 5.328], [6.171, 0.556, 8.683], [5.596, 8.611, 8.041], [6.558, 11.049, 6.408], [4.12, 2.336, 4.369], [5.72, 0.725, 11.502], [7.755, 3.185, 1.242], [10.941, 8.603, 0.692], [2.951, 2.944, 0.121], [0.891, 0.612, 8.105], [3.545, 6.548, 3.92], [4.37, 2.43, 9.533], [1.947, 8.192, 4.551], [10.418, 6.529, 10.364], [8.336, 10.148, 8.845], [8.354, 5.004, 11.062], [7.281, 6.869, 7.581], [10.877, 1.025, 6.3], [10.964, 7.929, 7.665], [7.616, 4.57, 6.494], [2.835, 8.907, 1.97], [5.279, 8.26, 2.369], [3.5, 0.303, 1.417], [10.447, 1.659, 1.178], [5.856, 6.503, 9.738], [4.44, 9.639, 4.226], [0.914, 5.824, 3.764]], "Si": [[8.408, 5.758, 7.179], [4.887, 11.217, 0.739], [9.579, 5.136, 10.076], [3.266, 3.328, 10.198], [3.481, 2.065, 5.866], [0.039, 9.436, 11.037], [0.363, 3.971, 9.086], [0.692, 9.265, 4.719], [5.68, 9.649, 3.187], [0.968, 4.899, 2.418], [5.999, 0.808, 7.124], [7.187, 3.918, 11.505], [5.756, 7.038, 8.216], [9.349, 11.077, 9.651], [5.657, 2.298, 3.725], [7.531, 3.178, 5.718], [11.41, 2.063, 2.396], [11.076, 1.384, 7.942], [2.101, 6.504, 4.62], [9.847, 1.352, 5.04], [7.623, 11.443, 3.851], [10.093, 7.926, 6.296], [4.879, 5.802, 10.818]], "Zr": [[8.513, 1.359, 0.866], [1.81, 10.731, 1.842], [2.944, 5.112, 7.609], [7.277, 9.516, 7.362], [3.217, 2.443, 1.982]]}}, "structure_relaxed_by_dft": {"cubic_cell_side_angstrom": 11.544, "positions_angstrom": {"Al": [[4.241, 8.403, 0.908], [5.887, 1.594, 10.039], [3.558, 8.242, 3.512], [11.501, 7.07, 0.185], [0.003, 7.09, 8.959], [1.076, 0.222, 6.4]], "O": [[10.939, 8.266, 4.937], [3.285, 3.469, 6.6], [8.219, 0.235, 2.394], [9.772, 0.81, 8.723], [4.553, 9.83, 11.53], [2.068, 1.313, 5.555], [0.653, 5.86, 1.137], [6.404, 0.933, 4.102], [0.944, 10.155, 5.936], [4.621, 6.069, 7.485], [9.186, 5.23, 8.523], [5.66, 10.804, 2.145], [7.099, 9.86, 3.938], [5.792, 4.715, 0.076], [2.015, 6.061, 6.163], [1.159, 10.512, 11.512], [10.82, 4.036, 10.247], [0.64, 10.133, 3.314], [6.843, 2.118, 6.718], [6.536, 3.454, 4.429], [4.126, 6.867, 0.16], [0.811, 5.503, 8.604], [5.194, 2.523, 2.188], [10.637, 10.138, 9.917], [3.702, 4.948, 9.951], [7.206, 2.683, 10.515], [0.799, 8.057, 10.249], [1.283, 1.354, 2.184], [10.768, 1.517, 3.747], [1.908, 3.373, 9.245], [8.636, 0.048, 10.929], [11.417, 3.684, 2.421], [8.827, 0.1, 4.905], [2.397, 4.162, 2.455], [4.438, 1.093, 6.708], [9.473, 6.371, 6.154], [8.804, 8.886, 6.286], [11.225, 3.0, 7.969], [8.989, 2.709, 5.305], [6.176, 0.566, 8.705], [5.541, 8.564, 7.98], [6.527, 11.034, 6.402], [4.102, 2.273, 4.345], [5.773, 0.722, 0.0], [7.77, 3.23, 1.364], [10.993, 8.646, 0.675], [2.896, 2.94, 0.113], [0.861, 0.595, 8.094], [3.507, 6.524, 3.902], [4.454, 2.479, 9.57], [1.901, 8.173, 4.485], [10.436, 6.526, 10.352], [8.304, 10.079, 8.809], [8.372, 4.997, 11.067], [7.292, 6.861, 7.598], [10.852, 1.043, 6.269], [10.952, 7.909, 7.613], [7.6, 4.555, 6.524], [2.832, 8.917, 1.953], [5.261, 8.241, 2.393], [3.483, 0.306, 1.391], [10.361, 1.654, 1.124], [5.841, 6.508, 9.732], [4.414, 9.576, 4.28], [0.874, 5.775, 3.783]], "Si": [[8.41, 5.744, 7.181], [4.893, 11.189, 0.777], [9.598, 5.13, 10.077], [3.283, 3.335, 10.179], [3.459, 2.029, 5.845], [0.088, 9.452, 10.954], [0.391, 3.958, 9.061], [0.65, 9.247, 4.665], [5.65, 9.615, 3.239], [0.956, 4.894, 2.409], [5.977, 0.812, 7.145], [7.222, 3.928, 0.028], [5.748, 6.997, 8.192], [9.307, 11.035, 9.604], [5.644, 2.306, 3.711], [7.488, 3.183, 5.718], [11.334, 2.067, 2.333], [11.026, 1.382, 7.919], [2.065, 6.488, 4.609], [9.821, 1.361, 5.01], [7.617, 11.411, 3.838], [10.064, 7.903, 6.254], [4.879, 5.794, 10.814]], "Zr": [[8.408, 1.36, 0.831], [1.772, 10.734, 1.798], [2.94, 5.089, 7.578], [7.235, 9.469, 7.318], [3.19, 2.434, 1.98]]}}, "run_times": ["melt and quench on the learned potential PET-MAD-S 1.6 (with VASP's single points, to correct its pressure), 6 runs (96 to 102 atoms): 2,820 to 7,006 s each on 4 vCPUs (AMD EPYC, Intel Xeon).", "r²SCAN+rVV10 relaxation in VASP, 6 runs (96 to 102 atoms): 226 to 491 s each on 16 vCPUs (AMD EPYC, Intel Xeon).", "r²SCAN response to a field in VASP, 4 runs (96 to 102 atoms): 894 to 1,378 s each on 16 vCPUs (Intel Xeon).", "r²SCAN response to a field in VASP (again, by damped steps, as the Born charges had missed their sum rule), 2 runs (99 to 102 atoms): 1,984 to 2,295 s each on 16 vCPUs (AMD EPYC).", "r²SCAN+rVV10 force constants in VASP, 4 runs (96 to 102 atoms): 463 to 914 s each on 16 vCPUs (AMD EPYC, Intel Xeon).", "r²SCAN+rVV10 elastic constants in VASP, 6 runs (96 to 102 atoms): 590 to 1,247 s each on 16 vCPUs (AMD EPYC, Intel Xeon).", "HSE06 levels in VASP, 4 runs (96 to 102 atoms): 121 to 173 s each on 16 vCPUs (AMD EPYC, Intel Xeon).", "r²SCAN optical spectrum in VASP, 4 runs (96 to 102 atoms): 507 to 1,049 s each on 16 vCPUs (AMD EPYC)."]}